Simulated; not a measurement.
{"formula": "Zr5As3S", "space_group": "P6_3/mcm", "property": "electric field gradients and quadrupole couplings", "method": {"name": "r²SCAN", "program": "dft", "known_error": "In our tests on 74 crystals, 83 quadrupole couplings of various elements lay typically 10% from the measured ones, and within 25% four times in five, though small ones can be far off."}, "notes": ["The gradients are for atoms at rest. Vzz is the tensor's principal value of largest size. A coupling is the size of eQVzz/h, for the isotope's tabulated quadrupole moment Q (Stone, IAEA, INDC(NDS)-0833, 2021). A site's number counts its element's sites in the structure's order."], "caution": "Some of these results are doubtful; see the notes after them.", "values": {"sites": {"Zr1": {"Vzz_1e21_V_per_m2": -0.54, "asymmetry": 0.0, "isotope": "91Zr", "quadrupole_coupling_size_MHz": 2.3, "highest_NQR_line_MHz": 0.69}, "Zr2": {"Vzz_1e21_V_per_m2": 8.34, "asymmetry": 0.11, "isotope": "91Zr", "quadrupole_coupling_size_MHz": 35.5, "highest_NQR_line_MHz": 10.6}, "As": {"Vzz_1e21_V_per_m2": 8.6, "asymmetry": 0.32, "Vzz_axis": "along c", "isotope": "75As", "quadrupole_coupling_size_MHz": 64.7, "highest_NQR_line_MHz": 32.9}, "S": {"Vzz_1e21_V_per_m2": -2.36, "asymmetry": 0.0, "isotope": "33S", "quadrupole_coupling_size_MHz": 3.96, "highest_NQR_line_MHz": 1.98}}}, "structure": {"cell": {"a": 8.048, "c": 5.948}, "sites": [["Zr", "4d", "1/3", "2/3", 0], ["Zr", "6g", 0.2597, 0, 0.25], ["As", "6g", 0.6049, 0, 0.25], ["S", "2b", 0, 0, 0]], "relaxed_in": "r²SCAN", "starting_structure": "a guess, made by putting other elements into another crystal's structure, and relaxing or resizing it with learned potentials"}, "ground_state": {"method": "r²SCAN", "program": "dft", "energy_above_hull_meV_per_atom": 98, "magnetic_order": "none"}, "notes_on_the_results": {"notes": ["By Löwdin's projections, As's p orbital along the axis of Vzz holds 1.23 electrons, and the two across it 1.29 each on average. These counts move charge from anions to cations, so they compare only between sites with like neighbours, and to about 0.03 electron. In our tests an imbalance of under 0.2 electron followed the gradient poorly.", "At Zr1, Zr2 and S, a coarser mesh of k-points may change the gradient by up to a quarter, or by 0.04 × 10²¹ V/m² where it is small."]}, "run_times": {"this_property": ["r²SCAN single point with electric field gradients (18 atoms, 704 k-points): 19 s on 16 vCPUs (Intel Xeon).", "r²SCAN single point with electric field gradients (18 atoms, 324 k-points): 52 s on 4 vCPUs (Intel Xeon).", "r²SCAN single point (18 atoms, 324 k-points): 63 s on 4 vCPUs (Intel Xeon).", "Together these used 13 vCPU-minutes."]}}